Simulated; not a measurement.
{"formula": "Zr4Al", "space_group": "I4/m", "property": "orbital make-up of the electronic states", "method": {"name": "r²SCAN, with Löwdin's projections of the states", "program": "our DFT code", "known_error": "In our tests on 61 crystals, our DFT code and VASP agreed within 0.05 eV on a centre and 1 point on a share nine times in ten, but another choice of orbitals often changes a share by 10 to 60% of itself, and typically moves a centre by 0.1 eV, or by 0.3 for an early metal's d and 0.7 for a metal's p."}, "notes": ["Our DFT code projects the states on free atoms' orbitals, made orthogonal by Löwdin's method, and our own script averages over energy, so counts and shares are approximate.", "A shell's centre is the mean energy of the middle 80% of its filled states, over all its element's atoms, and its marks are the means around their 10% and 90% points. Its count includes its share of the bonds, so a formally empty shell has one too.", "Energies are from the Fermi level, and states are counted down to −17 eV. A shell may have gaps between its marks, so its centre is a mean and needn't be a level. Weight in a distant band can pull a mark far out, and the centre too.", "Densities of states are of both spins, and are converged to about 5%, except beside narrow peaks and in dips. Those at the Fermi level are averaged over about 0.1 eV, so beside a steep edge they take in its tail.", "The rest of the states lies in shells that aren't named, such as most elements' outer s, or in no orbital, as between the atoms. Most metals' empty p shells aren't projected on, so their neighbours' counts and shares take in part of that weight."], "values": {"filled_shells": {"Zr 4d": {"electrons_per_atom": 3.1, "centre_eV": -1.47, "lower_mark_eV": -3.2, "upper_mark_eV": -0.3}, "Al 3p": {"electrons_per_atom": 2.4, "centre_eV": -2.26, "lower_mark_eV": -3.7, "upper_mark_eV": -0.7}}, "states_at_the_fermi_level_per_eV_per_atom": 1.19, "mean_states_per_eV_per_atom_in_ranges_from_the_fermi_level": {"−1.5 to 0 eV": 1.07, "−0.3 to 0 eV": 1.11, "0 to 0.3 eV": 1.17, "0 to 1.5 eV": 1.03}, "shares_at_the_fermi_level_percent": {"Zr 4d": 84, "Al 3p": 6, "the rest": 9}, "states_at_the_fermi_level_per_eV_per_atom_of_its_element": {"Zr 4d": 1.26, "Al 3p": 0.37}}, "structure": {"cell": {"a": 7.079, "c": 4.327}, "sites": [["Zr", "8h", 0.1992, 0.3887, 0], ["Al", "2a", 0, 0, 0]], "relaxed_in": "r²SCAN", "starting_structure": "a calculated one from the Alexandria database"}, "ground_state": {"method": "r²SCAN", "program": "our DFT code", "energy_above_hull_meV_per_atom": 73, "magnetic_order": "none"}, "notes_on_the_results": {"notes": ["Within 1.5 eV of the Fermi level the density of states, per eV and atom and averaged over about 0.1 eV, is highest (1.47) at −1.25 eV. Within 1.5 eV of the Fermi level it is lowest (0.76) at −0.60 eV."]}, "run_times": {"this_property": ["Our DFT code, r²SCAN single point with density of states (5 atoms, 10×10×10 k-mesh, 18×18×18 k-mesh for the density of states): 17 s on 16 vCPUs (AMD EPYC)."]}}